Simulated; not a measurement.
{"film": "amorphous Ga–Zn oxide (Ga:Zn = 5:1)", "defect": "an oxygen vacancy", "method": "Plane-wave PAW DFT in VASP 6.6.1, with the potentials In_d, Ga_d_GW, Zn, O and H, at 450 eV, in a periodic amorphous cell of about 72 metal atoms, made self-consistent at the one k-point (¼, ¼, ¼). Each run begins with a rough one in PBEsol, which in a charged cell gives a BRMIX warning, as it starts from neutral atoms. Every run is a single point at a structure that r²SCAN relaxed in our DFT code, in a cell that a learned potential had quenched. A defect's structure is a minimum from a search about one site. It needn't be the lowest there, nor its charge the stable one. The cell has one defect for about 100 O, and a uniform background cancels any charge. Its O are matched to the perfect film's by the least movement, which also names any vacant site, and a distance from the defect is from the nearest of that site and its H. r²SCAN and LAK are meta-GGAs, and HSE06 is a screened hybrid. A shift is a core electron's binding energy, as XPS sees it, less its element's mean in the perfect cell. An initial-state shift has no hole, and is that of the depth of r²SCAN's 1s level, for the metals too. A shift with the hole comes from the cost in total energy of taking an electron from one atom's O 1s, In 3d, Ga 2p or Zn 2p shell and out of the cell, while the valence electrons relax, without spin, and the atoms and the other core electrons are held. That cost less the 1s level's depth is set against its mean over eight O, or two atoms of that metal, drawn at random from the perfect cell, and the difference is added to the initial-state shift. A defect's cell is aligned with the perfect one on the levels of the half of the atoms that lie furthest from the defect. The atoms described are any hydroxyl's O, the nearest metal to any H on metal and, where electrons are trapped, the nearby metal or pair of metals whose spheres gain most s electrons in r²SCAN. Beside an H, those must also match the metals that hold the electrons in our DFT code. If that leaves no O or no metal, the most changed one is added, which is that within 4 Å whose 1s level the defect moves most, up or down. In, Ga and Zn count as bonded to O within 2.65, 2.35 and 2.5 Å, and to H within 2.45, 2.2 and 2.25, and H to O within 1.3.", "film's_making": "The film is modelled by 8 cubic, periodic and stoichiometric cells of 174 atoms, with no surface and no hydrogen of their own. A learned potential cooled each from a melt, at 10 K/ps from 1,900 to 700 K, at no pressure. r²SCAN relaxed the cells to zero pressure, though a cube keeps a shear stress of about 1 GPa, and aged them: it put a vacancy (neutral, and +2) or a proton at each O, or a hydride beside each metal atom, relaxed, undid that and relaxed again, and kept any form that was over 0.04 eV lower with no O–O or metal–metal bond. A wider search can still find lower ones. A sputtered or ALD film isn't made so, and its structure may differ.", "known_errors": "An initial-state shift can have the wrong sign beside a defect: in our first 450 or so defects, r²SCAN's hole added 0.4 to 1.0 eV at a hydroxyl, and took 0.3 to 1.0 eV from a metal with trapped electrons, 0.2 ± 0.1 from a hydride's metal and 0.1 ± 0.2 from an O beside a vacancy. Beside a charged defect that was alone, with no free carriers, the shifts would be roughly 0.2 eV higher for each positive charge and lower for each negative one, which can be 100% of them, and that isn't added. The few drawn atoms leave the zero of the shifts with a hole unsure by about 0.04 eV, or 8% of a shift of 0.5 eV. In five defects' cells, a cutoff of 600 eV or four k-points moved r²SCAN's shifts by at most 0.01 eV, or 2% of their mean size. Between gases, such shifts were within about 5% of those of PySCF with all electrons, though each metal had only two or three gases. No larger cell was tried, and no second code has repeated a film.", "lab_check": "Against hydroxyls' measured O 1s shifts in eight crystalline hydroxides and oxyhydroxides, r²SCAN's were 14% (0.16 eV) off on average, mostly too small, which passes our bar of 25%. LAK's and HSE06's were 12% off. In amorphous InGaZnO₄, ZnGa₂O₄ and ZnAl₂O₄, seven separations of O 1s from a metal's line, less the same in that metal's own oxide, were 92% (0.23 eV) off in r²SCAN, which misses that bar, though the sources themselves scatter by 0.1 to 0.3 eV. The shifts of metal–metal bonds in GaSe and InSe had the right sign and were 33% too small, but are too few for a test. No shift at a vacancy or a hydride was checked.", "series": "XPS shifts: oxygen vacancies in amorphous Ga–Zn oxide (Ga:Zn = 5:1)", "cell": {"name": "cell 6, site 129", "atoms_with_no_defect": "Ga60 Zn12 O102", "side_Å": 12.78, "film's_density_g/cm³": 5.2}, "charge": "+2", "metals_about_the_vacant_site_in_the_perfect_film": "Ga3", "atoms_within_4_Å_of_the_defect_or_described_below,_by_their_numbers_in_this_cell,_xyz_in_Å": "the vacant site: 0.00 0.00 0.00; Ga 12: 1.23 -1.12 -0.89; O 136: 2.26 -0.51 0.54; O 161: -0.68 2.28 0.32; O 156: 0.54 -0.46 -2.47; Ga 47: 0.41 2.28 -1.25; Ga 41: 1.84 0.53 2.02; O 168: 2.04 1.50 -1.30; O 139: -1.75 -1.87 1.36; O 135: 0.34 -0.25 2.87; O 117: 0.70 -2.84 -0.45; O 95: -2.21 -1.11 -1.64; Ga 28: -1.41 -0.55 2.56; Ga 37: -1.26 -0.02 -2.75; O 120: -0.96 1.83 -2.43; O 116: 1.83 2.31 1.46; Ga 25: -0.81 -3.22 0.62; Ga 59: -2.27 2.76 -0.49; O 83: -2.36 1.07 2.55; O 99: 2.93 -1.53 -1.69; Zn 71: 2.39 0.36 -3.05; Ga 16: -3.78 -0.47 -0.87; O 86: -3.52 1.48 -0.87; Ga 58: 0.33 3.71 1.28; Ga 19: 3.12 2.45 -0.05", "about_this_form": ["The film doesn't go back once this defect is undone, so its changes include a lasting rearrangement."], "atoms": [{"line": "O 1s of atom 99", "is": "the most changed O within 4 Å", "neighbours_(and_how_many_O_each_metal_has)": "Ga at 1.83 Å (4 O), Ga at 1.92 Å (4 O), Ga at 1.96 Å (5 O), Zn at 2.39 Å (5 O)", "from_the_defect_Å": 3.71, "in_the_perfect_film": "Ga at 1.83 Å (4 O), Ga at 1.91 Å (5 O), Zn at 2.03 Å (5 O)", "moved_from_there_Å": 0.52, "initial-state_shift_in_r²SCAN_eV": 0.39, "of_which_the_change_from_the_perfect_film_eV": 0.97, "shift_with_the_hole_eV": {"r²SCAN": 0.42, "LAK": 0.42, "HSE06": 0.46}}, {"line": "Ga 2p of atom 12", "is": "the most changed metal within 4 Å", "neighbours": "O at 1.85, 1.85, 1.86 and 1.92 Å; nearest metal Ga at 2.81 Å", "from_the_defect_Å": 1.89, "in_the_perfect_film": "O at 1.83, 1.85, 1.85 and 1.85 Å; nearest metal Ga at 2.78 Å", "moved_from_there_Å": 0.78, "initial-state_shift_in_r²SCAN_eV": 0.37, "of_which_the_change_from_the_perfect_film_eV": 0.65, "shift_with_the_hole_eV": {"r²SCAN": 0.34, "LAK": 0.32, "HSE06": 0.38}}], "other_atoms_within_4_Å": {"columns": "the atom (and its neighbours), its distance from the defect in Å, its initial-state shift in r²SCAN, and the change in that from the perfect film, in eV", "rows": ["O 136 (Ga3) 2.38 0.03 0.52", "O 161 (Ga3) 2.40 -0.03 -0.01", "O 156 (Ga2Zn, was GaZn2) 2.57 0.18 0.76", "Ga 47 (4 O) 2.63 0.22 0.18", "Ga 41 (4 O) 2.79 0.06 0.10", "O 168 (Ga2Zn) 2.85 -0.03 0.33", "O 139 (Ga2Zn) 2.90 0.02 0.31", "O 135 (Ga3) 2.90 0.17 0.20", "O 117 (Ga3) 2.96 0.33 -0.14", "O 95 (Ga3) 2.97 -0.44 -0.02", "Ga 28 (4 O) 2.98 0.16 -0.09", "Ga 37 (4 O) 3.03 0.08 0.29", "O 120 (Ga3) 3.19 0.36 0.07", "O 116 (Ga3Zn) 3.29 0.03 0.09", "Ga 25 (4 O) 3.37 -0.03 0.04", "Ga 59 (4 O) 3.61 0.08 -0.17", "O 83 (Ga3) 3.64 0.74 -0.06", "Zn 71 (5 O) 3.89 0.49 0.50", "Ga 16 (5 O) 3.91 -0.23 -0.06", "O 86 (Ga3) 3.92 -0.12 -0.14", "Ga 58 (6 O) 3.94 -0.16 0.06", "Ga 19 (5 O) 3.97 0.02 0.10"]}, "initial-state_shifts_in_r²SCAN_of_the_cell's_101_O": {"mean_change_from_the_perfect_film_of_the_13_within_4_Å_eV": 0.22, "greatest_eV": {"here": 1.14, "at_the_same_sites_in_the_perfect_film": 1.24}, "number_over_+0.8_eV": {"here": 3, "at_the_same_sites_in_the_perfect_film": 4}}, "rough_addition_to_the_shifts_beside_the_defect_if_it_were_alone,_with_no_background_or_free_carriers,_as_a_point_charge_in_the_film's_calculated_static_permittivity_eV": 0.48, "mean_seconds_for_one_hole_on_16_vCPUs,_with_the_last_two_starting_from_r²SCAN's_orbitals": {"the start in PBEsol": 230, "r²SCAN": 284, "LAK": 300, "HSE06": 2599}, "run_times": ["r²SCAN ground state, with core levels and field gradients, in VASP, 2 runs (173 to 174 atoms): 408 to 518 s each on 16 vCPUs (AMD EPYC).", "single points with a core hole in r²SCAN, then LAK, then HSE06, in VASP, 2 runs (173 atoms): 3,315 to 3,514 s each on 16 vCPUs (AMD EPYC).", "LAK ground state, with core levels and field gradients, in VASP (173 atoms): 596 s on 16 vCPUs (Intel Xeon).", "HSE06 ground state, with core levels and field gradients, in VASP (173 atoms): 3,105 s on 16 vCPUs (AMD EPYC)."]}